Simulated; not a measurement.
{"formula": "Rb2Zn2Se2S", "space_group": "C2/m", "property": "band gap", "method": {"name": "HSE06, without phonons or spin–orbit coupling, but for the values that name the coupling", "program": "dft", "known_error": "In our tests on 150 semiconductors to which it gave 1 to 4 eV, HSE06 missed the measured gap by 0.3 eV on average, and was up to about 1 eV too narrow in ionic ones."}, "structure": {"cell": {"a": 13.281, "b": 4.105, "c": 8.185, "beta": 122.28}, "sites": [["Rb", "4i", 0.4359, 0, 0.6604], ["Zn", "4i", 0.1889, 0, 0.0676], ["Se", "4i", 0.1932, 0, 0.7591], ["S", "2a", 0, 0, 0]], "relaxed_in": "r²SCAN+rVV10", "starting_structure": "a calculated one from the Alexandria database"}, "values": {"band_gap_eV": 2.79, "gap_type": "direct", "valence_top_at": "Γ", "conduction_bottom_at": "Γ", "least_direct_gap_eV": 2.79, "band_gap_with_spin_orbit_eV": 2.77}, "ground_state": {"method": "r²SCAN+rVV10", "program": "dft", "energy_above_hull_meV_per_atom": 37, "band_gap_eV": 2.19, "magnetic_order": "none"}, "notes_on_the_results": {"notes": ["The gap with spin–orbit coupling is HSE06's, less the 0.02 eV that the coupling takes from the gap in r²SCAN on this structure."]}, "run_times": {"this_property": ["HSE06 single point with band energies (7 atoms, 54 k-points, bands at 5 k-points): 9 s on 16 vCPUs (Intel Xeon).", "r²SCAN single point, 2 runs (7 atoms): 7 s (48 k-points) and 17 s (225 k-points) on 4 vCPUs (Intel Xeon).", "r²SCAN single point with band energies, 2 runs (7 atoms, 48 k-points): 8 s (bands at 11 k-points) and 15 s (bands at 105 k-points) on 4 vCPUs (Intel Xeon).", "r²SCAN+SOC single point with band energies (7 atoms, 48 k-points, with a search for the band edges over many further k-points): 12 s on 16 vCPUs (Intel Xeon).", "Together these used 8.7 vCPU-minutes.", "Of these, the runs added for a study of the band edges with spin–orbit coupling (methods run: r²SCAN, r²SCAN+SOC) used 6.3 vCPU-minutes.", "A calculation may also rest on runs that weren't added for it."]}}